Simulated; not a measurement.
{"formula": "Sc3TiGa4", "space_group": "Pmma", "property": "relaxed structure and formation energy", "method": {"name": "r²SCAN", "program": "dft", "known_error": "On alloys and other crystals with few anions or none in our tests, it missed measured formation enthalpies by 0.05 eV per atom and volumes by 1.5% on average. Its competing phases and elements may have used any of our builds. Put on one zero, their energies agreed within 0.13 meV per atom in nine of ten, but about one magnetic run in fifty ended in another state."}, "notes": ["A learned potential took the relaxation's first steps, and DFT finished it. No distortion of lower symmetry was looked for, except any that an order of spins or orbitals brings, so the crystal may be unstable against one.", "The hull is built from a list of measured and predicted phases of these elements, in the same method. Most of those were relaxed by a learned potential and then loosely by DFT, which in a few left the potential's cell as it was.", "In our tests the cohesive energies of 22 transition metals missed by 0.4 eV per atom on average, and a compound carries its elements' errors in proportion.", "The states at the Fermi level are averaged over about 0.1 eV.", "A label such as Sc1 counts that element's sites, in the structure's order.", "The formation energy is relative to hcp Sc (ferromagnetic in r²SCAN, unlike the real metal; the moments lower that metal by about 40 meV per Sc atom), ω-Ti (lower in r²SCAN than its usual form) and α-Ga.", "Our list of phases has no other structure of this formula, so none was compared.", "r²SCAN can give a metal moments that are too large, or that the real one lacks, and can choose the wrong order."], "structure": {"cell": {"a": 9.521, "b": 6.125, "c": 4.907}, "sites": [["Sc", "2a", 0, 0, 0], ["Sc", "2e", 0.25, 0, 0.3905], ["Sc", "2f", 0.25, 0.5, 0.3726], ["Ti", "2b", 0, 0.5, 0], ["Ga", "4h", 0, 0.2616, 0.5], ["Ga", "4k", 0.25, 0.2613, 0.8698]], "relaxed_in": "r²SCAN", "before_relaxation": {"source": "a calculated one from the Alexandria database", "space_group": "Pmma", "cell": {"a": 9.55, "b": 6.179, "c": 4.902}, "sites": [["Sc", "2a", 0, 0, 0], ["Sc", "2e", 0.25, 0, 0.4015], ["Sc", "2f", 0.25, 0.5, 0.3832], ["Ti", "2b", 0, 0.5, 0], ["Ga", "4h", 0, 0.2607, 0.5], ["Ga", "4k", 0.25, 0.261, 0.8835]]}}, "values": {"formation_energy_eV_per_atom": -0.574, "energy_above_hull_meV_per_atom": 71, "cohesive_energy_eV_per_atom": 4.09, "band_gap_eV": 0.0, "states_at_fermi_level_per_eV_per_atom": 0.39, "unenhanced_sommerfeld_coefficient_mJ_per_K2_per_mol_of_atoms": 0.91, "density_g_per_cm3": 5.36, "volume_Å3_per_atom": 17.89, "magnetic_order": "ferromagnetic", "kind_of_order_is_decided_in_this_method": true, "net_moment_μB_per_formula_unit": 1.28, "dimensions_of_bonding": 3, "is_polar": false, "nearest_neighbours_Å": {"Sc–Ga": 2.84, "Ti–Ga": 2.86}, "neighbours": {"Sc1": "8 Ga (4 at 2.93 and 4 at 2.94 Å), 2 Sc at 3.06 Å and 2 Ti at 3.06 Å [cuboctahedron]", "Sc2": "8 Ga (2 at 2.84, 4 at 2.92 and 2 at 3.01 Å) and 4 Sc at 3.06 Å [anticuboctahedron]", "Sc3": "8 Ga (2 at 2.84, 4 at 2.86 and 2 at 2.87 Å), 2 Ti at 3.00 Å and 2 Sc at 3.06 Å [anticuboctahedron]", "Ti": "8 Ga (4 at 2.86 and 4 at 2.87 Å) and 4 Sc (2 at 3.00 and 2 at 3.06 Å) [cuboctahedron]", "Ga1": "2 Ti at 2.86 Å, 6 Sc (2 at 2.86, 2 at 2.92 and 2 at 2.93 Å) and 4 Ga (1 at 2.92, 2 at 2.99 and 1 at 3.21 Å) [cuboctahedron]", "Ga2": "6 Sc at 2.84 to 3.01 Å, 2 Ti at 2.87 Å and 4 Ga (1 at 2.92, 2 at 2.99 and 1 at 3.20 Å) [anticuboctahedron]"}, "lowest_mixture_of_other_formulas": [{"formula": "ScGa", "space_group": "Cmcm", "share_of_atoms": 0.75, "formation_energy_eV_per_atom": -0.683, "structure_is_from": "the Materials Project"}, {"formula": "TiGa", "space_group": "P4/mmm", "share_of_atoms": 0.25, "formation_energy_eV_per_atom": -0.527, "structure_is_from": "the Materials Project"}], "energy_above_that_mixture_meV_per_atom": 71}, "run_times": {"relaxation_and_ground_state": ["The learned potential PET-MAD, first guess at the structure, which DFT may not use (16 atoms): 15 s on 4 vCPUs (AMD EPYC).", "r²SCAN single point, 2 runs (16 atoms): 10 s (120 k-points, light settings) and 14 s (36 k-points, spin-polarised) on 4 vCPUs (AMD EPYC).", "r²SCAN single point, 21 runs (spin-polarised): from 9 s (16 atoms, 120 k-points, light settings) to 92 s (32 atoms, 168 k-points) on 16 vCPUs, summing to 12 min.", "r²SCAN relaxation, 2 runs (spin-polarised, 4 steps): 20 s (16 atoms, 120 k-points) and 49 s (32 atoms, 72 k-points) on 16 vCPUs (AMD EPYC).", "r²SCAN single point with band energies (16 atoms, 336 k-points, bands at 162 k-points, spin-polarised): 1.9 min on 16 vCPUs (Intel Xeon).", "Together these used 4.2 vCPU-hours."]}}